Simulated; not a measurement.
{"formula": "Ca2Pd9Sn3", "space_group": "Cmcm", "property": "relaxed structure and formation energy", "method": {"name": "r²SCAN", "program": "dft", "known_error": "On alloys and other crystals with few anions or none in our tests, it missed measured formation enthalpies by 0.05 eV per atom and volumes by 1.5% on average. Its competing phases and elements may have used any of our builds. Put on one zero, their energies agreed within 0.13 meV per atom in nine of ten, but about one magnetic run in fifty ended in another state."}, "notes": ["A learned potential took the relaxation's first steps, and DFT finished it. No distortion of lower symmetry was looked for, except any that an order of spins or orbitals brings, so the crystal may be unstable against one.", "The values with spin–orbit coupling rest on a further run, with no atom moved. All the others leave it out.", "The hull is built from a list of measured and predicted phases of these elements, in the same method. Most of those were relaxed by a learned potential and then loosely by DFT, which in a few left the potential's cell as it was.", "In our tests the cohesive energies of 22 transition metals missed by 0.4 eV per atom on average, and a compound carries its elements' errors in proportion.", "The states at the Fermi level are averaged over about 0.1 eV.", "A label such as Pd1 counts that element's sites, in the structure's order.", "The formation energy is relative to fcc Ca, fcc Pd (ferromagnetic in r²SCAN, unlike the real metal; the moments lower that metal by about 10 meV per Pd atom) and grey Sn.", "Our list of phases has no other structure of this formula, so none was compared.", "r²SCAN puts grey tin, the reference for Sn, about 0.1 eV per atom too far below white tin, the metal (against the real difference in Mehl et al., arXiv:2010.07168). So a metal's formation energy can be about 0.1 eV too high for each Sn atom, as our fit to measured intermetallics also finds, with a wide scatter. That changes its energy above the hull only where elemental Sn is a competing phase."], "values": {"formation_energy_eV_per_atom": -0.657, "energy_above_hull_meV_per_atom": 0, "cohesive_energy_eV_per_atom": 4.29, "band_gap_eV": 0.0, "states_at_fermi_level_per_eV_per_atom": 0.42, "unenhanced_sommerfeld_coefficient_mJ_per_K2_per_mol_of_atoms": 0.99, "density_g_per_cm3": 9.02, "volume_Å3_per_atom": 18.34, "magnetic_order": "none", "formation_energy_with_spin_orbit_eV_per_atom": -0.652, "band_gap_with_spin_orbit_eV": 0.0, "states_at_fermi_level_with_spin_orbit_per_eV_per_atom": 0.42, "dimensions_of_bonding": 3, "is_polar": false, "nearest_neighbours_Å": {"Pd–Sn": 2.58, "Ca–Pd": 3.07}, "neighbours": {"Ca": "11 Pd at 3.07 to 3.55 Å and 6 Sn (2 at 3.47, 2 at 3.50 and 2 at 3.53 Å)", "Pd1": "2 Sn at 2.58 Å, 8 Pd (2 at 2.79, 4 at 2.80 and 2 at 3.06 Å) and 2 Ca at 3.34 Å", "Pd2": "3 Sn (1 at 2.70 and 2 at 2.83 Å), 8 Pd at 2.74 to 3.11 Å and 2 Ca at 3.21 Å", "Pd3": "2 Sn at 2.61 Å, 8 Pd at 2.69 to 3.11 Å and 2 Ca at 3.14 and 3.55 Å", "Pd4": "3 Sn (1 at 2.65, 1 at 2.74 and 1 at 2.79 Å), 6 Pd at 2.80 to 3.13 Å and 3 Ca (1 at 3.07, 1 at 3.16 and 1 at 3.17 Å)", "Sn1 and Sn2": "8 Pd at 2.58 to 2.83 Å and 4 Ca at 3.47 to 3.53 Å"}, "lowest_mixture_of_other_formulas": [{"formula": "Pd3Sn", "space_group": "Pm-3m", "share_of_atoms": 0.476, "formation_energy_eV_per_atom": -0.5, "structure_is_from": "the Materials Project"}, {"formula": "CaPd2Sn", "space_group": "Pna2_1", "share_of_atoms": 0.381, "formation_energy_eV_per_atom": -0.767, "structure_is_by_analogy": true}, {"formula": "CaPd2", "space_group": "Fd-3m", "share_of_atoms": 0.143, "formation_energy_eV_per_atom": -0.716, "structure_is_from": "the Materials Project"}], "energy_above_that_mixture_meV_per_atom": -24}, "structure": {"cell": {"a": 13.865, "b": 8.005, "c": 9.252}, "sites": [["Ca", "8g", 0.1569, 0.1738, 0.25], ["Pd", "4c", 0, 0.8573, 0.25], ["Pd", "8f", 0, 0.3343, 0.0364], ["Pd", "8g", 0.0971, 0.552, 0.25], ["Pd", "16h", 0.1666, 0.1711, 0.5816], ["Sn", "4a", 0, 0, 0], ["Sn", "8e", 0.3211, 0, 0]], "relaxed_in": "r²SCAN", "before_relaxation": {"source": "a guess, made by putting other elements into another crystal's structure, and relaxing or resizing it with learned potentials", "space_group": "Cmcm", "cell": {"a": 13.833, "b": 7.988, "c": 9.355}, "sites": [["Ca", "8g", 0.1582, 0.173, 0.25], ["Pd", "4c", 0, 0.8591, 0.25], ["Pd", "8f", 0, 0.3353, 0.0447], ["Pd", "8g", 0.0983, 0.5551, 0.25], ["Pd", "16h", 0.1661, 0.17, 0.5796], ["Sn", "4a", 0, 0, 0], ["Sn", "8e", 0.3223, 0, 0]]}}, "notes_on_the_results": {"notes": ["The relaxed crystal is itself among the listed phases, one built by analogy with a form of Ac₂Pd₉Sn₃.", "No lower state came from starting with parallel spins."]}, "run_times": {"relaxation_and_ground_state": ["The learned potential PET-MAD, first guess at the structure, which DFT may not use (28 atoms): 10 s on 4 vCPUs (AMD EPYC).", "r²SCAN single point, 2 runs (28 atoms): 67 s (60 k-points, light settings) and 76 s (3×3×3 k-mesh, spin-polarised) on 4 vCPUs (Intel Xeon).", "r²SCAN single point, 3 runs (28 atoms): from 23 s (60 k-points, spin-polarised, light settings) to 35 s (180 k-points) on 16 vCPUs (Intel Xeon), summing to 91 s.", "r²SCAN relaxation (28 atoms, 72 k-points, 5 steps): 35 s on 16 vCPUs (Intel Xeon).", "r²SCAN single point with band energies (28 atoms, 96 k-points, bands at 76 k-points): 52 s on 16 vCPUs (Intel Xeon).", "r²SCAN single point with density of states (28 atoms, 48 k-points, 384-point k-mesh for the density of states): 40 s on 16 vCPUs (Intel Xeon).", "r²SCAN+SOC single point with density of states (28 atoms, 48 k-points, 384-point k-mesh for the density of states): 2.6 min on 16 vCPUs (Intel Xeon).", "Together these used 1.8 vCPU-hours."]}}